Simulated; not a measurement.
{"formula": "ZnAlPS", "space_group": "R3m", "property": "band gap", "method": {"name": "HSE06, without phonons or spin–orbit coupling, but for the values that name the coupling", "program": "dft", "known_error": "In our tests on 150 semiconductors to which it gave 1 to 4 eV, HSE06 missed the measured gap by 0.3 eV on average, and was up to about 1 eV too narrow in ionic ones."}, "notes": ["Coordinates of k are in the reciprocal axes of the conventional cell."], "structure": {"cell": {"a": 3.847, "c": 18.768}, "sites": [["Zn", "3a", 0, 0, 0], ["Al", "3a", 0, 0, 0.4977], ["P", "3a", 0, 0, 0.1243], ["S", "3a", 0, 0, 0.6207]], "relaxed_in": "r²SCAN", "starting_structure": "a calculated one, made by putting other elements into a structure from the Materials Project or the Crystallography Open Database and relaxing it with the learned potential PET-OMat"}, "values": {"band_gap_eV": 3.0, "gap_type": "indirect", "valence_top_at": "Γ", "conduction_bottom_at": "zone-boundary point k = (0, 0.5, 1)", "least_direct_gap_eV": 3.12, "least_direct_gap_at": "Γ", "band_gap_with_spin_orbit_eV": 2.98}, "ground_state": {"method": "r²SCAN", "program": "dft", "energy_above_hull_meV_per_atom": 0, "band_gap_eV": 2.56, "magnetic_order": "none"}, "notes_on_the_results": {"notes": ["The gap with spin–orbit coupling is HSE06's, less the 0.02 eV that the coupling takes from the gap in r²SCAN on this structure."]}, "run_times": {"this_property": ["HSE06 single point (4 atoms, 108 k-points): 22 s on 16 vCPUs (Intel Xeon).", "r²SCAN+SOC single point with band energies (4 atoms, 108 k-points, with a search for the band edges): 36 s on 4 vCPUs (AMD EPYC).", "Together these used 8.3 vCPU-minutes.", "Of these, the runs added for a study of the band edges with spin–orbit coupling used 2.4 vCPU-minutes."]}}